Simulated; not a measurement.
{"formula": "Bi25O38", "space_group": "P1", "property": "electric field gradients and quadrupole couplings", "method": {"name": "r²SCAN", "program": "dft", "known_error": "In our tests on 74 crystals, none a known magnet or with a U, 83 quadrupole couplings lay typically 10% from the measured ones, but small ones can be far off, and in four salts with nearly degenerate d orbitals Fe's Mössbauer splittings were mostly 1.6 to 3 times too large."}, "notes": ["The gradients are for atoms at rest. Vzz is the tensor's principal value of largest size. A coupling is the size of eQVzz/h, for the isotope's tabulated quadrupole moment Q (Stone, IAEA, INDC(NDS)-0833, 2021, and for Bi arXiv:2503.19488). A site's number counts its element's sites in the structure's order. The gradients are calculated with harder PAW data than usual, which can change the gradients at elements other than Bi by about a tenth.", "Spin–orbit coupling is left out, which can move the gradients at and beside Bi. In our tests it moved some heavy elements' by next to nothing, and Bi's in Bi₂Se₃ by over half.", "The gradients are those of the magnetic state, whose order, uneven filling of the orbitals or slight distortion can give a site a gradient or an asymmetry that the structure's symmetry forbids. Where it makes a site's atoms differ, the largest is given. An NQR line leaves out the hyperfine field of that order, which would split it.", "The remaining notes are on the crystal's structure and ground state.", "r²SCAN can choose the wrong magnetic order, or give one to a crystal that really has none."], "caution": "Some of these results are doubtful; see the notes after them.", "structure": {"cell": {"a": 8.902, "b": 9.011, "c": 14.571, "alpha": 90.74, "beta": 90.1, "gamma": 109.8}, "sites": [["Bi", "1a", 0, 0, 0], ["Bi", "1a", 0.0061, 0.3304, 0.1839], ["Bi", "1a", 0.0591, 0.9629, 0.2664], ["Bi", "1a", 0.0736, 0.6323, 0.568], ["Bi", "1a", 0.1363, 0.1892, 0.67], ["Bi", "1a", 0.1757, 0.547, 0.8138], ["Bi", "1a", 0.2398, 0.7655, 0.0917], ["Bi", "1a", 0.2858, 0.6655, 0.3359], ["Bi", "1a", 0.3276, 0.051, 0.4777], ["Bi", "1a", 0.3306, 0.3842, 0.0107], ["Bi", "1a", 0.3471, 0.0391, 0.8435], ["Bi", "1a", 0.4051, 0.3031, 0.2663], ["Bi", "1a", 0.4878, 0.8325, 0.6549], ["Bi", "1a", 0.5143, 0.5112, 0.4992], ["Bi", "1a", 0.5447, 0.4557, 0.7516], ["Bi", "1a", 0.5759, 0.7869, 0.9202], ["Bi", "1a", 0.5853, 0.1444, 0.0716], ["Bi", "1a", 0.6352, 0.6966, 0.1583], ["Bi", "1a", 0.6456, 0.0324, 0.3164], ["Bi", "1a", 0.7399, 0.2453, 0.5909], ["Bi", "1a", 0.8064, 0.1997, 0.8385], ["Bi", "1a", 0.8376, 0.5518, 0.3335], ["Bi", "1a", 0.8511, 0.5382, 0.993], ["Bi", "1a", 0.8577, 0.9008, 0.5008], ["Bi", "1a", 0.91, 0.7902, 0.7655], ["O", "1a", 0.0134, 0.8365, 0.5868], ["O", "1a", 0.0238, 0.8535, 0.1022], ["O", "1a", 0.0296, 0.3423, 0.7243], ["O", "1a", 0.0615, 0.0253, 0.7761], ["O", "1a", 0.0683, 0.6394, 0.4125], ["O", "1a", 0.0808, 0.0175, 0.4158], ["O", "1a", 0.0861, 0.5551, 0.0357], ["O", "1a", 0.1232, 0.706, 0.7292], ["O", "1a", 0.1472, 0.6999, 0.2279], ["O", "1a", 0.1484, 0.2354, 0.1075], ["O", "1a", 0.2098, 0.4122, 0.2855], ["O", "1a", 0.26, 0.0832, 0.9689], ["O", "1a", 0.3131, 0.7541, 0.5444], ["O", "1a", 0.338, 0.2766, 0.7883], ["O", "1a", 0.3411, 0.7904, 0.9041], ["O", "1a", 0.3798, 0.9574, 0.3559], ["O", "1a", 0.382, 0.5825, 0.7183], ["O", "1a", 0.3986, 0.6015, 0.0966], ["O", "1a", 0.4517, 0.2781, 0.413], ["O", "1a", 0.5119, 0.3484, 0.0886], ["O", "1a", 0.5258, 0.3595, 0.603], ["O", "1a", 0.5327, 0.8428, 0.2269], ["O", "1a", 0.5525, 0.5476, 0.9077], ["O", "1a", 0.5705, 0.5284, 0.2854], ["O", "1a", 0.5758, 0.0382, 0.5413], ["O", "1a", 0.5781, 0.1512, 0.9104], ["O", "1a", 0.6264, 0.206, 0.2311], ["O", "1a", 0.6399, 0.7296, 0.5943], ["O", "1a", 0.6611, 0.2072, 0.7265], ["O", "1a", 0.6992, 0.8901, 0.8006], ["O", "1a", 0.7029, 0.8932, 0.0439], ["O", "1a", 0.7575, 0.5686, 0.4668], ["O", "1a", 0.8179, 0.2875, 0.0458], ["O", "1a", 0.8465, 0.7797, 0.2976], ["O", "1a", 0.8778, 0.4558, 0.8616], ["O", "1a", 0.899, 0.0941, 0.2399], ["O", "1a", 0.8967, 0.0908, 0.5996], ["O", "1a", 0.9534, 0.7849, 0.9105]], "relaxed_in": "r²SCAN", "starting_structure": "a calculated one from the Materials Project"}, "values": {"sites": {"Bi1": {"Vzz_1e21_V_per_m2": -69.9, "asymmetry": 0.13, "Vzz_axis": "at 18° to its shortest bond (to O)", "isotope": "209Bi", "quadrupole_coupling_size_MHz": 713, "highest_NQR_line_MHz": 119}, "Bi2": {"Vzz_1e21_V_per_m2": -63.1, "asymmetry": 0.03, "Vzz_axis": "at 19° to its shortest bond (to O)", "isotope": "209Bi", "quadrupole_coupling_size_MHz": 644, "highest_NQR_line_MHz": 107}, "Bi3": {"Vzz_1e21_V_per_m2": -48.2, "asymmetry": 0.17, "Vzz_axis": "at 27° to its shortest bond (to O)", "isotope": "209Bi", "quadrupole_coupling_size_MHz": 492, "highest_NQR_line_MHz": 81.8}, "Bi4": {"Vzz_1e21_V_per_m2": -59.5, "asymmetry": 0.64, "Vzz_axis": "at 40° to its shortest bond (to O)", "isotope": "209Bi", "quadrupole_coupling_size_MHz": 607, "highest_NQR_line_MHz": 97.7}, "Bi5": {"Vzz_1e21_V_per_m2": -59.6, "asymmetry": 0.54, "Vzz_axis": "at 39° to its shortest bond (to O)", "isotope": "209Bi", "quadrupole_coupling_size_MHz": 608, "highest_NQR_line_MHz": 99.0}, "Bi6": {"Vzz_1e21_V_per_m2": -64.7, "asymmetry": 0.1, "Vzz_axis": "at 17° to its shortest bond (to O)", "isotope": "209Bi", "quadrupole_coupling_size_MHz": 660, "highest_NQR_line_MHz": 110}, "Bi7": {"Vzz_1e21_V_per_m2": -59.2, "asymmetry": 0.35, "Vzz_axis": "at 27° to its shortest bond (to O)", "isotope": "209Bi", "quadrupole_coupling_size_MHz": 604, "highest_NQR_line_MHz": 99.6}, "Bi8": {"Vzz_1e21_V_per_m2": -60.3, "asymmetry": 0.12, "Vzz_axis": "at 19° to its shortest bond (to O)", "isotope": "209Bi", "quadrupole_coupling_size_MHz": 615, "highest_NQR_line_MHz": 102}, "Bi9": {"Vzz_1e21_V_per_m2": -66.4, "asymmetry": 0.08, "Vzz_axis": "at 17° to its shortest bond (to O)", "isotope": "209Bi", "quadrupole_coupling_size_MHz": 677, "highest_NQR_line_MHz": 113}, "Bi10": {"Vzz_1e21_V_per_m2": -59.7, "asymmetry": 0.19, "Vzz_axis": "at 20° to its shortest bond (to O)", "isotope": "209Bi", "quadrupole_coupling_size_MHz": 609, "highest_NQR_line_MHz": 101}, "Bi11": {"Vzz_1e21_V_per_m2": -63.7, "asymmetry": 0.09, "Vzz_axis": "at 19° to its shortest bond (to O)", "isotope": "209Bi", "quadrupole_coupling_size_MHz": 650, "highest_NQR_line_MHz": 108}, "Bi12": {"Vzz_1e21_V_per_m2": -61.3, "asymmetry": 0.13, "Vzz_axis": "at 15° to its shortest bond (to O)", "isotope": "209Bi", "quadrupole_coupling_size_MHz": 626, "highest_NQR_line_MHz": 104}, "Bi13": {"Vzz_1e21_V_per_m2": -64.4, "asymmetry": 0.39, "Vzz_axis": "at 23° to its shortest bond (to O)", "isotope": "209Bi", "quadrupole_coupling_size_MHz": 657, "highest_NQR_line_MHz": 108}, "Bi14": {"Vzz_1e21_V_per_m2": -58.7, "asymmetry": 0.55, "Vzz_axis": "at 40° to its shortest bond (to O)", "isotope": "209Bi", "quadrupole_coupling_size_MHz": 599, "highest_NQR_line_MHz": 97.4}, "Bi15": {"Vzz_1e21_V_per_m2": -64.7, "asymmetry": 0.02, "Vzz_axis": "at 21° to its shortest bond (to O)", "isotope": "209Bi", "quadrupole_coupling_size_MHz": 660, "highest_NQR_line_MHz": 110}, "Bi16": {"Vzz_1e21_V_per_m2": -3.72, "asymmetry": 0.59, "Vzz_axis": "towards a neighbouring O", "isotope": "209Bi", "quadrupole_coupling_size_MHz": 37.9, "highest_NQR_line_MHz": 6.14}, "Bi17": {"Vzz_1e21_V_per_m2": -67.2, "asymmetry": 0.42, "Vzz_axis": "at 23° to its shortest bond (to O)", "isotope": "209Bi", "quadrupole_coupling_size_MHz": 686, "highest_NQR_line_MHz": 113}, "Bi18": {"Vzz_1e21_V_per_m2": -54.0, "asymmetry": 0.12, "Vzz_axis": "at 23° to its shortest bond (to O)", "isotope": "209Bi", "quadrupole_coupling_size_MHz": 551, "highest_NQR_line_MHz": 91.6}, "Bi19": {"Vzz_1e21_V_per_m2": -62.0, "asymmetry": 0.69, "Vzz_axis": "at 37° to its shortest bond (to O)", "isotope": "209Bi", "quadrupole_coupling_size_MHz": 633, "highest_NQR_line_MHz": 101}, "Bi20": {"Vzz_1e21_V_per_m2": -66.2, "asymmetry": 0.74, "Vzz_axis": "at 37° to its shortest bond (to O)", "isotope": "209Bi", "quadrupole_coupling_size_MHz": 675, "highest_NQR_line_MHz": 107}, "Bi21": {"Vzz_1e21_V_per_m2": -51.6, "asymmetry": 0.25, "Vzz_axis": "at 28° to its shortest bond (to O)", "isotope": "209Bi", "quadrupole_coupling_size_MHz": 527, "highest_NQR_line_MHz": 87.4}, "Bi22": {"Vzz_1e21_V_per_m2": -54.0, "asymmetry": 0.47, "Vzz_axis": "at 46° to its shortest bond (to O)", "isotope": "209Bi", "quadrupole_coupling_size_MHz": 551, "highest_NQR_line_MHz": 90.2}, "Bi23": {"Vzz_1e21_V_per_m2": -56.4, "asymmetry": 0.59, "Vzz_axis": "at 34° to its shortest bond (to O)", "isotope": "209Bi", "quadrupole_coupling_size_MHz": 576, "highest_NQR_line_MHz": 93.2}, "Bi24": {"Vzz_1e21_V_per_m2": -53.2, "asymmetry": 0.17, "Vzz_axis": "at 24° to its shortest bond (to O)", "isotope": "209Bi", "quadrupole_coupling_size_MHz": 543, "highest_NQR_line_MHz": 90.3}, "Bi25": {"Vzz_1e21_V_per_m2": -52.4, "asymmetry": 0.18, "Vzz_axis": "at 31° to its shortest bond (to O)", "isotope": "209Bi", "quadrupole_coupling_size_MHz": 535, "highest_NQR_line_MHz": 88.9}, "O1": {"Vzz_1e21_V_per_m2": 7.73, "asymmetry": 0.84, "isotope": "17O", "quadrupole_coupling_size_MHz": 4.79, "highest_NQR_line_MHz": 1.3}, "O2": {"Vzz_1e21_V_per_m2": 6.62, "asymmetry": 0.74, "isotope": "17O", "quadrupole_coupling_size_MHz": 4.1, "highest_NQR_line_MHz": 1.13}, "O3": {"Vzz_1e21_V_per_m2": 6.03, "asymmetry": 0.59, "isotope": "17O", "quadrupole_coupling_size_MHz": 3.73, "highest_NQR_line_MHz": 1.06}, "O4": {"Vzz_1e21_V_per_m2": 8.22, "asymmetry": 0.63, "isotope": "17O", "quadrupole_coupling_size_MHz": 5.09, "highest_NQR_line_MHz": 1.43}, "O5": {"Vzz_1e21_V_per_m2": -6.43, "asymmetry": 0.23, "isotope": "17O", "quadrupole_coupling_size_MHz": 3.98, "highest_NQR_line_MHz": 1.18}, "O6": {"Vzz_1e21_V_per_m2": -5.34, "asymmetry": 0.15, "isotope": "17O", "quadrupole_coupling_size_MHz": 3.3, "highest_NQR_line_MHz": 0.987}, "O7": {"Vzz_1e21_V_per_m2": 6.93, "asymmetry": 0.85, "isotope": "17O", "quadrupole_coupling_size_MHz": 4.29, "highest_NQR_line_MHz": 1.16}, "O8": {"Vzz_1e21_V_per_m2": 6.21, "asymmetry": 0.88, "isotope": "17O", "quadrupole_coupling_size_MHz": 3.84, "highest_NQR_line_MHz": 1.04}, "O9": {"Vzz_1e21_V_per_m2": 6.62, "asymmetry": 0.88, "isotope": "17O", "quadrupole_coupling_size_MHz": 4.1, "highest_NQR_line_MHz": 1.1}, "O10": {"Vzz_1e21_V_per_m2": 6.33, "asymmetry": 0.88, "isotope": "17O", "quadrupole_coupling_size_MHz": 3.92, "highest_NQR_line_MHz": 1.06}, "O11": {"Vzz_1e21_V_per_m2": -5.26, "asymmetry": 0.16, "isotope": "17O", "quadrupole_coupling_size_MHz": 3.26, "highest_NQR_line_MHz": 0.972}, "O12": {"Vzz_1e21_V_per_m2": 6.59, "asymmetry": 0.8, "isotope": "17O", "quadrupole_coupling_size_MHz": 4.08, "highest_NQR_line_MHz": 1.11}, "O13": {"Vzz_1e21_V_per_m2": 6.86, "asymmetry": 0.53, "isotope": "17O", "quadrupole_coupling_size_MHz": 4.25, "highest_NQR_line_MHz": 1.21}, "O14": {"Vzz_1e21_V_per_m2": 6.15, "asymmetry": 0.88, "isotope": "17O", "quadrupole_coupling_size_MHz": 3.81, "highest_NQR_line_MHz": 1.03}, "O15": {"Vzz_1e21_V_per_m2": 8.04, "asymmetry": 0.31, "isotope": "17O", "quadrupole_coupling_size_MHz": 4.98, "highest_NQR_line_MHz": 1.47}, "O16": {"Vzz_1e21_V_per_m2": 6.33, "asymmetry": 0.84, "isotope": "17O", "quadrupole_coupling_size_MHz": 3.92, "highest_NQR_line_MHz": 1.06}, "O17": {"Vzz_1e21_V_per_m2": -5.85, "asymmetry": 0.5, "isotope": "17O", "quadrupole_coupling_size_MHz": 3.62, "highest_NQR_line_MHz": 1.04}, "O18": {"Vzz_1e21_V_per_m2": -6.35, "asymmetry": 0.65, "isotope": "17O", "quadrupole_coupling_size_MHz": 3.93, "highest_NQR_line_MHz": 1.1}, "O19": {"Vzz_1e21_V_per_m2": -5.72, "asymmetry": 0.55, "isotope": "17O", "quadrupole_coupling_size_MHz": 3.54, "highest_NQR_line_MHz": 1.01}, "O20": {"Vzz_1e21_V_per_m2": 6.6, "asymmetry": 0.79, "isotope": "17O", "quadrupole_coupling_size_MHz": 4.08, "highest_NQR_line_MHz": 1.12}, "O21": {"Vzz_1e21_V_per_m2": 5.86, "asymmetry": 0.89, "isotope": "17O", "quadrupole_coupling_size_MHz": 3.63, "highest_NQR_line_MHz": 0.978}, "O22": {"Vzz_1e21_V_per_m2": 8.14, "asymmetry": 0.77, "isotope": "17O", "quadrupole_coupling_size_MHz": 5.04, "highest_NQR_line_MHz": 1.38}, "O23": {"Vzz_1e21_V_per_m2": 8.21, "asymmetry": 0.34, "isotope": "17O", "quadrupole_coupling_size_MHz": 5.08, "highest_NQR_line_MHz": 1.49}, "O24": {"Vzz_1e21_V_per_m2": 5.91, "asymmetry": 0.74, "isotope": "17O", "quadrupole_coupling_size_MHz": 3.66, "highest_NQR_line_MHz": 1.01}, "O25": {"Vzz_1e21_V_per_m2": 6.14, "asymmetry": 0.76, "isotope": "17O", "quadrupole_coupling_size_MHz": 3.8, "highest_NQR_line_MHz": 1.05}, "O26": {"Vzz_1e21_V_per_m2": -5.94, "asymmetry": 0.62, "isotope": "17O", "quadrupole_coupling_size_MHz": 3.67, "highest_NQR_line_MHz": 1.03}, "O27": {"Vzz_1e21_V_per_m2": 6.44, "asymmetry": 0.73, "isotope": "17O", "quadrupole_coupling_size_MHz": 3.98, "highest_NQR_line_MHz": 1.1}, "O28": {"Vzz_1e21_V_per_m2": 6.27, "asymmetry": 0.8, "isotope": "17O", "quadrupole_coupling_size_MHz": 3.88, "highest_NQR_line_MHz": 1.06}, "O29": {"Vzz_1e21_V_per_m2": 7.84, "asymmetry": 0.76, "isotope": "17O", "quadrupole_coupling_size_MHz": 4.85, "highest_NQR_line_MHz": 1.34}, "O30": {"Vzz_1e21_V_per_m2": 7.95, "asymmetry": 0.23, "isotope": "17O", "quadrupole_coupling_size_MHz": 4.92, "highest_NQR_line_MHz": 1.46}, "O31": {"Vzz_1e21_V_per_m2": 8.22, "asymmetry": 0.34, "isotope": "17O", "quadrupole_coupling_size_MHz": 5.09, "highest_NQR_line_MHz": 1.49}, "O32": {"Vzz_1e21_V_per_m2": 7.28, "asymmetry": 0.68, "isotope": "17O", "quadrupole_coupling_size_MHz": 4.51, "highest_NQR_line_MHz": 1.26}, "O33": {"Vzz_1e21_V_per_m2": 6.29, "asymmetry": 0.83, "isotope": "17O", "quadrupole_coupling_size_MHz": 3.89, "highest_NQR_line_MHz": 1.06}, "O34": {"Vzz_1e21_V_per_m2": 7.65, "asymmetry": 0.74, "isotope": "17O", "quadrupole_coupling_size_MHz": 4.73, "highest_NQR_line_MHz": 1.31}, "O35": {"Vzz_1e21_V_per_m2": 6.11, "asymmetry": 0.85, "isotope": "17O", "quadrupole_coupling_size_MHz": 3.78, "highest_NQR_line_MHz": 1.03}, "O36": {"Vzz_1e21_V_per_m2": -6.73, "asymmetry": 0.52, "isotope": "17O", "quadrupole_coupling_size_MHz": 4.17, "highest_NQR_line_MHz": 1.19}, "O37": {"Vzz_1e21_V_per_m2": -6.23, "asymmetry": 0.46, "isotope": "17O", "quadrupole_coupling_size_MHz": 3.86, "highest_NQR_line_MHz": 1.11}, "O38": {"Vzz_1e21_V_per_m2": -6.31, "asymmetry": 0.72, "isotope": "17O", "quadrupole_coupling_size_MHz": 3.9, "highest_NQR_line_MHz": 1.08}}}, "ground_state": {"method": "r²SCAN", "program": "dft", "energy_above_hull_meV_per_atom": 29, "magnetic_order": "ferromagnetic", "kind_of_order_is_decided_in_this_method": false}, "notes_on_the_results": {"notes": ["By Löwdin's projections, Bi1's p orbital along the axis of Vzz holds 0.70 electrons, and the two across it 0.53 each on average; Bi17's p orbital along the axis of Vzz holds 0.70 electrons, and the two across it 0.53 each on average; Bi9's p orbital along the axis of Vzz holds 0.69 electrons, and the two across it 0.54 each on average. These counts move charge from anions to cations, so they compare only between sites with like neighbours, and to about 0.03 electron. In our tests an imbalance of under 0.2 electron followed the gradient poorly.", "Where the asymmetry is near 1, Vzz's sign and axis say little.", "The remaining notes are on the crystal's structure and ground state.", "The magnetic order is undecided, since the lowest states are too close to rank with confidence.", "Where a spin is spread over several atoms, as here, the gap in r²SCAN was typically about half of HSE06's in our tests."]}, "run_times": {"this_property": ["r²SCAN single point with electric field gradients (63 atoms, 48 k-points, spin-polarised, 800 eV cutoff): 13 min on 32 vCPUs (AMD EPYC).", "r²SCAN single point (63 atoms, 48 k-points, spin-polarised): 17 min on 16 vCPUs (AMD EPYC).", "Together these used 11 vCPU-hours."]}}